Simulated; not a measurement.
{"formula": "Mg(OH)2", "space_group": "P-3m1", "property": "the optical frequencies, with the atoms that move in each", "method": {"name": "lattice dynamics at Γ, starting from the crystal as relaxed in r²SCAN+D4", "program": "our DFT code", "run_in": "r²SCAN+D4", "as_run": ["Our DFT code calculated the vibrations at Γ from displacements in r²SCAN+D4, for the relaxed crystal."], "in_general": "The harmonic frequencies at the zone centre of the primitive cell are calculated in the ground state's own method and magnetic order, for a metal or an insulator. They leave out the longitudinal shift, anharmonicity and the rest of the zone, so they can't show that a crystal is stable. Against 15 or more crystals' measurements, r²SCAN's and HSE06's highest frequency was typically 2 or 3% off, more if soft. Our DFT code gives the force constants, or VASP the forces on displaced atoms, from which our own scripts take them. The scripts impose the crystal's symmetry and the acoustic sum rule, and find the modes."}, "notes": ["Our DFT code calculated the vibrations at Γ from displacements in r²SCAN+D4, for the relaxed crystal."], "structure": {"cell": {"a": 3.135, "c": 4.632}, "sites": [["Mg", "1a", 0, 0, 0], ["O", "2d", "1/3", "2/3", 0.2237], ["H", "2d", "1/3", "2/3", 0.4309]], "relaxed_in": "r²SCAN+D4", "starting_structure": "a measured one from the Crystallography Open Database"}, "values": {"lowest_optical_vibration_at_Γ_in_cm⁻¹": 291, "highest_vibration_at_Γ_without_the_longitudinal_shift_in_cm⁻¹": 3837}, "notes_on_the_results": {"notes": ["Optical vibrations at Γ in cm⁻¹, each with the element that has the largest share of its kinetic energy: 291 (×2, 99% O), 379 (×2, 58% Mg), 414 (×2, 93% H), 466 (94% O), 491 (58% Mg), 853 (×2, 99% H), 3793 (94% H), 3837 (94% H). In a polar crystal these are the transverse frequencies.", "Each element's frequency in cm⁻¹, if one of its atoms moved in every primitive cell, all in step, with the other atoms held, as a root mean square over sites and directions: Mg 321, O 618 and H 2207. That leaves out the forces between an atom and its own copies, the nearest 3.1 Å away, so an atom that moved alone could be far faster. The root mean square of all the frequencies at Γ, with the three acoustic ones as zero, is 1457 cm⁻¹."]}, "run_times": {"this_calculation": ["Our DFT code, r²SCAN+D4 finite-difference Γ-point phonons with their ground state (5 atoms, 288 k-points): 31 s on 4 vCPUs (Intel Xeon)."]}}